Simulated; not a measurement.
{"formula": "Co3Sn2S2", "space_group": "R-3m", "property": "relaxed structure and ground state", "method": {"name": "r²SCAN", "program": "dft", "spin_orbit_shift_from": {"band gap": "r²SCAN+SOC", "formation energy": "r²SCAN+SOC"}, "in_general": "The crystal is relaxed with density functional theory in a plane-wave PAW code, using r²SCAN, a meta-GGA functional, with spin. DFT starts from a learned potential's guess (PET-MAD or PET-OMat) where that lies near the starting structure, and from the starting structure too where the guess goes far. A few collinear magnetic orders are tried wherever a moment survives, and the relaxation keeps the starting symmetry unless such an order lowers it. All this is at 0 K, for perfectly ordered crystals, without zero-point energy, spin–orbit coupling, a Hubbard U or long-range dispersion forces.", "caveats": ["The ground state's runs didn't search the filling of the open d or f shell, so a state of lower energy, perhaps with a gap, may have been missed."]}, "structure": {"cell": {"a": 5.362, "c": 13.012}, "sites": [["Co", "9d", 0.5, 0, 0.5], ["Sn", "3a", 0, 0, 0], ["Sn", "3b", 0, 0, 0.5], ["S", "6c", 0, 0, 0.2805]], "relaxed_in": "r²SCAN", "starting_structure": "a measured one from the Crystallography Open Database", "before_relaxation": {"space_group": "R-3m", "cell": {"a": 5.357, "c": 13.127}, "sites": [["Co", "9d", 0.5, 0, 0.5], ["Sn", "3a", 0, 0, 0], ["Sn", "3b", 0, 0, 0.5], ["S", "6c", 0, 0, 0.283]]}}, "values": {"volume_Å3_per_atom": 15.43, "density_g_per_cm3": 7.36, "formation_energy_eV_per_atom": -0.286, "cohesive_energy_eV_per_atom": 4.09, "band_gap_eV": 0.0, "formation_energy_with_spin_orbit_eV_per_atom": -0.284, "band_gap_with_spin_orbit_eV": 0.0, "magnetic_order": "ferromagnetic", "net_spin_moment_μB_per_formula_unit": 1.0, "largest_atomic_spin_moment_μB": 0.44}, "measured": ["Measured at an unlisted temperature: a = 5.357 Å and c = 13.127 Å (Solid State Sciences 11, 513, 2009; COD 1528948). The relaxed volume is 0.7% smaller. In the measured cell, the relaxed fractional coordinates put every atom within 0.04 Å of its measured place."], "notes_on_the_results": {"notes": ["Relaxed Co₃Sn₂S₂: space group R-3m, 7 atoms in the primitive cell, 15.43 Å³ per atom, 7.36 g/cm³", "Neighbours: Co has 2 S at 2.14 Å (180° apart), 4 Sn (2 at 2.66 and 2 at 2.68 Å) and 4 Co at 2.68 Å. Sn1 has 6 Co at 2.66 Å and 6 S at 3.17 Å [2 more S at 3.65 Å]. Sn2 has 6 Co at 2.68 Å and 2 S at 2.86 Å. S has 3 Co at 2.14 Å and 4 Sn (1 at 2.86 and 3 at 3.17 Å). The shortest Sn–Sn distance is 3.78 Å.", "Formation energy: −0.286 eV per atom, from ferromagnetic fcc Co (space group Fm-3m, lower in r²SCAN than its usual form), grey Sn (space group Fd-3m) and orthorhombic S₈ (space group Fddd).", "Magnetism: undecided, since the lowest states are too close to rank with confidence. One has opposed spins and no net moment, and the results here are for another, which is ferromagnetic, with a net moment of 1.00 μB per formula unit (μ₀M = 0.108 T). The moments within atomic spheres, whose radii are about 0.4 of each atom's shortest bond and so grow with it, are Co 0.44, Sn1 −0.03 μB.", "This is the lowest state found from nine collinear starts. On the structure relaxed from parallel spins, rougher runs with fewer k-points give the states these energies in meV per Co, by the share of Co–Co pairs that are opposed: parallel, 0; none at 2.68 Å, all at 4.61 Å, none at 4.64 Å and all at 5.33 Å (0.6 μB on Co), +4.0; none at 2.68 Å, none at 4.61 Å, all at 4.64 Å and 1/3 at 5.33 Å (0.6 μB on only 2/3 of the Co), +23; 1/3 at 2.68 Å, 2/3 at 4.61 Å, 2/3 at 4.64 Å and 2/3 at 5.33 Å, +34. With each relaxed and with the full k-points, the best other state lies 3.6 meV per Co higher. The list leaves out further states, from +41 up.", "Band gap (r²SCAN): none, as the valence and conduction bands overlap, by at least 0.12 eV. The density of states at the Fermi level, averaged over about 0.1 eV, is 0.25 per eV per atom. Its spin polarisation is 100%, in favour of the majority spin. It is a half-metal: the minority spin has a gap of 0.68 eV, with the Fermi level 0.22 eV above the gap's lower edge.", "Band gap in r²SCAN, with spin–orbit coupling: none, as the valence and conduction bands, of both spins together, overlap by at least 0.10 eV. Without it there is none, as they overlap by at least 0.12 eV. The two overlaps come from different k-points, so a change in them needn't all be the coupling's. The coupling lowers the density of states at the Fermi level by 0.01 per eV per atom, to 0.24.", "Spin moments in μB with the coupling (and without it, on the same k-mesh), started from the ground state's own along c: Co 0.44 (0.44), net 1.00 (1.00) per formula unit. Orbital moments aren't counted.", "In r²SCAN the coupling raises the formation energy by 0.002 eV per atom, to −0.284."]}, "run_times": {"this_calculation": ["r²SCAN single point, 9 runs: from 5 s (7 atoms, 7×7×7 k-mesh, light settings) to 45 s (14 atoms, 200 k-points, spin-polarised, light settings) on 4 vCPUs, summing to 2.8 min.", "r²SCAN single point, 3 runs (14 atoms, spin-polarised): from 14 s (512 k-points) to 19 s (216 k-points, light settings) on 16 vCPUs, summing to 50 s.", "r²SCAN relaxation, 2 runs (spin-polarised): 9 s (7 atoms, 7×7×7 k-mesh, 6 steps) and 32 s (14 atoms, 200 k-points, 5 steps) on 16 vCPUs (AMD EPYC).", "r²SCAN relaxation (14 atoms, 196 k-points, spin-polarised, 6 steps): 4 s on one H100 GPU.", "r²SCAN single point, 2 runs (spin-polarised, light settings): 33 s (14 atoms, 200 k-points) and 2.0 min (7 atoms, 7×7×7 k-mesh) on 4 vCPUs.", "r²SCAN single point with band energies, 5 runs (7 atoms, 1,024 k-points, spin-polarised): from 8 s (bands at 30 k-points) to 27 s (bands at 689 k-points) on 16 vCPUs (AMD EPYC), summing to 68 s.", "r²SCAN single point with density of states (7 atoms, 6×6×6 k-mesh, 12×12×12 k-mesh for the density of states, spin-polarised): 7 s on 16 vCPUs (AMD EPYC).", "r²SCAN+SOC single point with density of states (7 atoms, 6×6×6 k-mesh, 12×12×12 k-mesh for the density of states): 53 s on 16 vCPUs (AMD EPYC).", "r²SCAN+SOC single point with band energies (7 atoms, 6×6×6 k-mesh, bands at 18 k-points): 33 s on 16 vCPUs (AMD EPYC).", "Together these used 89 vCPU-minutes and 4 s of an H100."]}}